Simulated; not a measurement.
{"formula": "Y2(CO3)3", "space_group": "I2_13", "property": "quasiparticle band gap", "method": {"name": "G₀W₀ from r²SCAN, without phonons or spin–orbit coupling, but for the values that name the coupling", "program": "dft", "known_error": "In our tests on 11 crystals to which it gave over 7 eV, G₀W₀ from r²SCAN missed the measured band gap by 0.45 eV on average and by up to 0.9, and was too wide in all five oxides and too narrow in three of four fluorides."}, "notes": ["For the gap with spin–orbit coupling, each band edge is moved as the coupling moves it in r²SCAN.", "Excitons absorb light below this gap: by some tens of meV in a covalent semiconductor, by up to several tenths of an eV in an oxide, and by 1 to 4 eV where molecular ions or separate groups, such as NO₂⁻ or VO₄³⁻, hold them.", "The DFT code gives the quasiparticle levels, and our own scripts extrapolate them in plane waves and k-points and interpolate them onto a denser mesh of k-points."], "caution": "Some of these results are doubtful; see the notes after them.", "values": {"band_gap_eV": 9.07, "gap_type": "indirect, but nearly direct", "valence_top_at": "H", "conduction_bottom_at": "Γ", "least_direct_gap_eV": 9.16, "least_direct_gap_at": "Γ", "numerical_error_eV": 0.12, "quasiparticle_weight_at_valence_top": 0.8, "quasiparticle_weight_at_conduction_bottom": 0.88, "gap_between_the_same_states_in_r²SCAN_eV": 6.68, "gap_between_the_same_states_with_bare_exchange_eV": 15.8, "band_gap_with_spin_orbit_eV": 9.07, "least_direct_gap_with_spin_orbit_eV": 9.16}, "structure": {"cell": {"a": 9.12}, "sites": [["Y", "8a", 0.0281, 0.0281, 0.0281], ["C", "12b", 0.3371, 0, 0.25], ["O", "12b", 0.4778, 0, 0.25], ["O", "24c", 0.0032, 0.3723, 0.2694]], "relaxed_in": "r²SCAN", "starting_structure": "a guess, made by putting other elements into another crystal's structure, and relaxing or resizing it with learned potentials"}, "ground_state": {"method": "r²SCAN", "program": "dft", "energy_above_hull_meV_per_atom": 0, "band_gap_eV": 6.45, "magnetic_order": "none"}, "notes_on_the_results": {"notes": ["Those differ slightly, which adds to the error of any difference between the runs, and can by itself fail a check.", "G₀W₀ changes the order of the bands at the bottom's k-point: another state there starts 0.20 eV lower in r²SCAN, but G₀W₀ lifts it further.", "On 16 k-points, with the screening and the empty bands cut off at 100 eV, G₀W₀'s gap is an unconverged 8.31 eV. Extrapolating the mesh, from 8 and 16 points, changes that by +0.01 eV. Extrapolating the basis, by runs with harder PAW files and cutoffs of up to 260 eV on a coarser mesh, and by a remainder that is fitted to higher cutoffs in small cells, changes it by +0.75 eV. The numerical error is about ±0.12 eV, mostly from the basis.", "Leaving out phonons usually makes so wide a gap wider than the real one, but G₀W₀ itself can fall short here, and the two errors then partly cancel: against measured gaps with the phonons' narrowing removed, G₀W₀ from r²SCAN was 0.3 eV too narrow in MgO and 0.9 in LiF.", "Spin–orbit coupling changes r²SCAN's gap by under 0.02 eV."]}, "run_times": {"this_property": ["G₀W₀@r²SCAN quasiparticle energies with their ground state, 2 runs (28 atoms, 949 bands, 100 eV screening cutoff): 14 s (1 k-point) and 50 s (2×2×2 k-mesh) on 4 vCPUs (Intel Xeon).", "G₀W₀@r²SCAN quasiparticle energies with their ground state (28 atoms, 16 k-points, 949 bands, 100 eV screening cutoff): 35 s on 16 vCPUs (AMD EPYC).", "G₀W₀@r²SCAN quasiparticle energies with their ground state (28 atoms, 1 k-point, 1,015 bands, 105 eV screening cutoff): 4.9 min on 4 vCPUs (Intel Xeon).", "G₀W₀@r²SCAN quasiparticle energies with their ground state, 2 runs (28 atoms, 1 k-point): 72 s (1,913 bands, 165 eV screening cutoff) and 4.7 min (3,699 bands, 260 eV screening cutoff) on 16 vCPUs (AMD EPYC).", "r²SCAN single point with band energies, 2 runs (28 atoms, 3×3×3 k-mesh): 13 s (bands at 3 k-points) and 14 s (bands at 1 k-point) on 4 vCPUs (Intel Xeon).", "r²SCAN+SOC single point with band energies (28 atoms, 3×3×3 k-mesh, with a search for the band edges over many further k-points): 14 s on 16 vCPUs (AMD EPYC).", "Together these used 2.2 vCPU-hours."]}}